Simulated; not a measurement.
{"formula": "K3PaSi2O8", "space_group": "P-3m1", "property": "spin–orbit splittings at the band edges", "method": {"name": "r²SCAN with spin–orbit coupling", "program": "dft", "known_error": "In our tests on 11 semiconductors with no atom heavier than tellurium, r²SCAN's split-off energies were typically 5% under the measured ones (in Carrier and Wei, arXiv:cond-mat/0403409), while its gaps are usually too narrow, and its spin splittings have had only one test against measurement (Sakano et al., arXiv:1205.3005)."}, "notes": ["The bands, and so the gap, were made self-consistent with spin–orbit coupling, with no atom moved.", "The crystal has an inversion, which with time reversal keeps every level twofold, so no band's spins are split.", "The remaining notes are on the crystal's structure and ground state.", "Few compounds of Pa have been made, so a missing competing phase is likelier than usual.", "Where empty 5f levels set the gap, that in r²SCAN can be far narrower than a hybrid functional's, and we haven't tested it against measurement.", "With spin–orbit coupling a gap in r²SCAN is usually too narrow, so it needn't be nearer the real one than the gap without."], "structure": {"cell": {"a": 5.672, "c": 8.123}, "sites": [["K", "1a", 0, 0, 0], ["K", "2d", "1/3", "2/3", 0.2341], ["Pa", "1b", 0, 0, 0.5], ["Si", "2d", "1/3", "2/3", 0.7356], ["O", "2d", "1/3", "2/3", 0.9288], ["O", "6i", 0.1775, 0.8225, 0.6584]], "relaxed_in": "r²SCAN", "starting_structure": "a calculated one from the Alexandria database"}, "values": {"r²SCAN_gap_without_the_coupling_eV": 2.76, "r²SCAN_gap_with_the_coupling_eV": 2.66, "valence_top_at": "Γ", "conduction_bottom_at": "A", "valence_spin_splitting_meV": 0, "valence_spin_splitting_coefficient_α_eV_Å": 0, "conduction_spin_splitting_meV": 0, "conduction_spin_splitting_coefficient_α_eV_Å": 0}, "ground_state": {"method": "r²SCAN", "program": "dft", "energy_above_hull_meV_per_atom": 39, "magnetic_order": "none"}, "notes_on_the_results": {"notes": ["Without the coupling, neither edge is a threefold level that lies clear of the other bands, so no split-off energy is given."]}, "run_times": {"this_property": ["r²SCAN+SOC single point with band energies (14 atoms, 48 k-points, with a search for the band edges over many further k-points): 6 s on 16 vCPUs (Intel Xeon)."]}}